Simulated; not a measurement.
{"material": "amorphous Ba₀.₆Al₀.₄O₁.₂ on Si", "family": "amorphous insulators on silicon, germanium and other cubic channels", "design": {"channel": "Si", "host": "Ba", "guest": "Al", "share": 0.4, "nitrogen": 0}, "what": "one cell of amorphous Ba₀.₆Al₀.₄O₁.₂", "formula": "Al18Ba27O54", "method": "Quenched from the melt with the learned potential PET-MAD, which also gave the vibrations, and relaxed with its cell in r²SCAN (our DFT code). The gap with vibrations is from one snapshot, so its difference from the gap at rest is noisy. A gap is at Γ. It passes over one filled level for every 20 anions, and up to as many empty ones that are spread over fewer than ten atoms. Our DFT code is version 0.2.0, and VASP is version 6.6.1, in our patched build r10. PET-MAD gives forces in two ways, as the gradient of its energy and by a quicker direct prediction, which needn't agree with it. This cell was quenched with the gradient, and the glasses in the method's own check against measurements with the direct forces. The optical permittivity is from r²SCAN in VASP.", "check_against_measurements": {"summary": "This method failed its check, against internal photoemission from one group on 12 channels and photoemission from seven groups on silicon. Between channels, a change in the insulator's conduction edge over the channel's valence edge was 0.68 eV off (root mean square), where 0.5 was allowed and predicting no change gives 0.70. A change of insulator was 0.69 eV off for electrons, against 0.64, and 0.87 for holes, against 0.92. Without silica, both were about twice as far off as predicting no change. Against internal photoemission, the conduction edges of insulators other than silica lay 0.5 eV too low on silicon, on average, and 0.5 eV too high on germanium. Barriers for holes were 0.7 eV too high on average, and Al₂O₃'s and HfO₂'s on silicon 0.9 to 2.3 eV too high. Nine of the alloy channels weren't compared, SiGe among them. The channel's gap, which the barrier for electrons subtracts, is unchecked, as are the density, the permittivity and the bonds.", "properties": {}}, "caveats": ["By our own rule, a cell is partly crystallised if its cations' strongest Bragg peak is over half a perfect crystal's. Glassy ones have 0.15 to 0.4 of it, and some lie between.", "The hybrid's gaps of these glasses can miss those of real films by about 2 eV either way. Silica's is 9.9 eV against a measured 8.9 (Afanas'ev and Stesmans, 2000)."], "quench_ps": 13.8, "partly_crystallised": false, "density_g_cm3": 4.552, "optical_permittivity_zz": 3.09, "gap_ev": {"r2scan": 3.294, "hse06": 4.235, "dielectric_dependent_pbe0": 5.584, "dielectric_dependent_pbe0_with_vibrations": 5.293}, "cations": {"Al": {"anions_around": 4.0, "median_bond_angstrom": 1.769}, "Ba": {"anions_around": 5.593, "median_bond_angstrom": 2.704}}, "largest_force_left_ev_angstrom": 0.043, "structure_from_learned_potential": {"lattice_angstrom": [[12.344, 0.0, 0.0], [0.0, 12.344, 0.0], [0.0, 0.0, 12.344]], "sites_fractional": [["Ba", 0.2822, 0.333, 0.784], ["Ba", 0.2637, 0.2032, 0.0691], ["O", 0.9381, 0.9709, 0.1196], ["Al", 0.879, 0.3006, 0.3267], ["Al", 0.4564, 0.1354, 0.9136], ["O", 0.835, 0.3385, 0.6127], ["Ba", 0.1516, 0.0444, 0.7655], ["Al", 0.0743, 0.3627, 0.2762], ["O", 0.3657, 0.0265, 0.4906], ["O", 0.9658, 0.7572, 0.7604], ["Ba", 0.7711, 0.1453, 0.7823], ["O", 0.9232, 0.0034, 0.6097], ["Ba", 0.0887, 0.7002, 0.2971], ["Al", 0.272, 0.9278, 0.2352], ["O", 0.5083, 0.1714, 0.2059], ["O", 0.044, 0.5519, 0.6383], ["O", 0.8917, 0.7102, 0.3888], ["Ba", 0.8217, 0.8, 0.1805], ["O", 0.1951, 0.0134, 0.1513], ["O", 0.5717, 0.1121, 0.8347], ["Al", 0.0544, 0.6405, 0.7572], ["Ba", 0.4833, 0.0323, 0.661], ["Ba", 0.378, 0.6842, 0.8156], ["O", 0.3275, 0.5798, 0.1399], ["O", 0.8361, 0.8394, 0.952], ["O", 0.277, 0.406, 0.9878], ["O", 0.1599, 0.116, 0.4383], ["O", 0.4031, 0.9812, 0.2478], ["Al", 0.4937, 0.0387, 0.1525], ["O", 0.6437, 0.3449, 0.1085], ["Ba", 0.6016, 0.3885, 0.8732], ["O", 0.4618, 0.66, 0.39], ["Al", 0.8848, 0.9753, 0.9909], ["O", 0.1841, 0.9309, 0.5935], ["Al", 0.7615, 0.7492, 0.4364], ["Ba", 0.3126, 0.5091, 0.3399], ["Ba", 0.8071, 0.2389, 0.0721], ["Ba", 0.6483, 0.7317, 0.6956], ["O", 0.4261, 0.3814, 0.1757], ["Al", 0.1838, 0.5777, 0.5996], ["O", 0.3342, 0.1374, 0.8388], ["O", 0.7821, 0.8299, 0.5508], ["Ba", 0.8437, 0.6292, 0.962], ["Ba", 0.9597, 0.3788, 0.7727], ["Al", 0.3795, 0.466, 0.0667], ["Ba", 0.3433, 0.186, 0.359], ["O", 0.0163, 0.5607, 0.8662], ["O", 0.2909, 0.4798, 0.6035], ["O", 0.444, 0.0403, 0.0198], ["O", 0.6823, 0.632, 0.4774], ["O", 0.6145, 0.9645, 0.1573], ["O", 0.2075, 0.9052, 0.3635], ["O", 0.6962, 0.8295, 0.3417], ["O", 0.8432, 0.1664, 0.3518], ["O", 0.1118, 0.498, 0.2624], ["O", 0.4902, 0.5203, 0.9947], ["Ba", 0.1103, 0.8567, 0.0272], ["Al", 0.8928, 0.8666, 0.818], ["O", 0.1018, 0.2326, 0.7337], ["O", 0.2795, 0.797, 0.1773], ["Ba", 0.3475, 0.7874, 0.5325], ["O", 0.1825, 0.2745, 0.2492], ["O", 0.9785, 0.9687, 0.8773], ["O", 0.4882, 0.6053, 0.6165], ["Ba", 0.6313, 0.488, 0.2477], ["Ba", 0.0003, 0.1891, 0.5489], ["Ba", 0.0139, 0.8236, 0.5545], ["O", 0.7747, 0.9134, 0.7518], ["Ba", 0.5196, 0.7904, 0.241], ["Ba", 0.6856, 0.0347, 0.351], ["O", 0.2413, 0.7064, 0.9695], ["O", 0.8003, 0.3242, 0.8892], ["O", 0.7827, 0.0654, 0.9665], ["O", 0.6626, 0.6512, 0.1163], ["O", 0.6376, 0.6539, 0.8859], ["O", 0.69, 0.0554, 0.5767], ["O", 0.7724, 0.3882, 0.3573], ["Al", 0.2262, 0.9979, 0.476], ["Al", 0.5182, 0.2847, 0.1199], ["O", 0.1927, 0.6468, 0.4772], ["O", 0.191, 0.6701, 0.7138], ["Ba", 0.896, 0.5091, 0.4871], ["O", 0.9933, 0.7009, 0.1084], ["Al", 0.5443, 0.5946, 0.4824], ["O", 0.4679, 0.2584, 0.9881], ["Al", 0.7891, 0.9578, 0.6128], ["Al", 0.4358, 0.469, 0.6049], ["Ba", 0.1225, 0.5375, 0.0458], ["Al", 0.3308, 0.7089, 0.0777], ["O", 0.4741, 0.8376, 0.7109], ["O", 0.4642, 0.7402, 0.0307], ["O", 0.478, 0.3749, 0.6986], ["O", 0.506, 0.4523, 0.4742], ["Al", 0.5679, 0.6405, 0.0091], ["Ba", 0.6749, 0.2943, 0.5244], ["O", 0.9985, 0.3435, 0.4003], ["Ba", 0.0409, 0.09, 0.2652], ["Ba", 0.6187, 0.9231, 0.9444], ["O", 0.9569, 0.312, 0.2026]]}, "structure_after_r2scan": {"lattice_angstrom": [[11.615, -0.313, 0.087], [-0.313, 12.398, -0.081], [0.087, -0.081, 12.822]], "sites_fractional": [["Ba", 0.2848, 0.3302, 0.7974], ["Ba", 0.2418, 0.2011, 0.0649], ["O", 0.95, 0.9973, 0.1036], ["Al", 0.8555, 0.2868, 0.3366], ["Al", 0.45, 0.1313, 0.917], ["O", 0.8255, 0.341, 0.6163], ["Ba", 0.1441, 0.0482, 0.746], ["Al", 0.0575, 0.36, 0.2735], ["O", 0.4099, 0.0565, 0.4733], ["O", 0.9628, 0.7623, 0.7586], ["Ba", 0.7746, 0.1476, 0.7787], ["O", 0.9391, 0.0022, 0.6192], ["Ba", 0.0957, 0.7008, 0.2937], ["Al", 0.2891, 0.929, 0.2437], ["O", 0.5306, 0.1765, 0.1835], ["O", 0.027, 0.5592, 0.6424], ["O", 0.9082, 0.723, 0.3959], ["Ba", 0.8177, 0.8319, 0.1791], ["O", 0.2069, 0.0205, 0.1794], ["O", 0.5614, 0.1129, 0.8274], ["Al", 0.0501, 0.649, 0.7553], ["Ba", 0.4721, 0.0174, 0.6685], ["Ba", 0.3742, 0.6742, 0.8201], ["O", 0.32, 0.5819, 0.1414], ["O", 0.8373, 0.8457, 0.9505], ["O", 0.2537, 0.4022, 0.9985], ["O", 0.1728, 0.1057, 0.4389], ["O", 0.4314, 0.9827, 0.2477], ["Al", 0.5156, 0.0383, 0.1428], ["O", 0.6474, 0.3669, 0.094], ["Ba", 0.6094, 0.3951, 0.8746], ["O", 0.4663, 0.6445, 0.3795], ["Al", 0.8902, 0.9846, 0.9817], ["O", 0.2342, 0.9371, 0.591], ["Al", 0.768, 0.7524, 0.4376], ["Ba", 0.3021, 0.4984, 0.3368], ["Ba", 0.7904, 0.2236, 0.0722], ["Ba", 0.6607, 0.7161, 0.6953], ["O", 0.4178, 0.3776, 0.1693], ["Al", 0.1758, 0.5758, 0.6023], ["O", 0.3128, 0.1309, 0.859], ["O", 0.7855, 0.8285, 0.5532], ["Ba", 0.8455, 0.641, 0.9705], ["Ba", 0.9583, 0.3871, 0.7692], ["Al", 0.3664, 0.4652, 0.0706], ["Ba", 0.3538, 0.1923, 0.3323], ["O", 0.0193, 0.571, 0.8635], ["O", 0.2764, 0.4761, 0.6232], ["O", 0.4517, 0.0369, 0.019], ["O", 0.6913, 0.6262, 0.4726], ["O", 0.636, 0.959, 0.1439], ["O", 0.2426, 0.897, 0.3735], ["O", 0.6953, 0.8293, 0.3501], ["O", 0.8243, 0.1531, 0.3687], ["O", 0.0918, 0.4966, 0.2576], ["O", 0.4784, 0.5186, 0.9915], ["Ba", 0.1233, 0.8724, 0.0318], ["Al", 0.8948, 0.8697, 0.819], ["O", 0.0987, 0.24, 0.7263], ["O", 0.2863, 0.8035, 0.1738], ["Ba", 0.3568, 0.772, 0.5349], ["O", 0.1725, 0.2766, 0.2497], ["O", 0.9906, 0.9728, 0.8738], ["O", 0.4863, 0.6048, 0.6043], ["Ba", 0.6405, 0.4912, 0.2434], ["Ba", 0.0015, 0.1941, 0.5454], ["Ba", 0.0297, 0.8249, 0.5561], ["O", 0.7734, 0.9094, 0.7524], ["Ba", 0.5215, 0.7825, 0.2346], ["Ba", 0.6431, 0.0261, 0.3828], ["O", 0.234, 0.7048, 0.9743], ["O", 0.8046, 0.3197, 0.8942], ["O", 0.7814, 0.0643, 0.9508], ["O", 0.6654, 0.6524, 0.1118], ["O", 0.641, 0.6452, 0.8862], ["O", 0.6892, 0.0458, 0.589], ["O", 0.749, 0.3755, 0.3684], ["Al", 0.2631, 0.0034, 0.4725], ["Al", 0.5187, 0.2925, 0.1075], ["O", 0.1907, 0.6313, 0.4784], ["O", 0.1925, 0.6818, 0.7018], ["Ba", 0.8938, 0.5068, 0.4818], ["O", 0.9934, 0.7209, 0.1158], ["Al", 0.5441, 0.5847, 0.4752], ["O", 0.4624, 0.2587, 0.9835], ["Al", 0.7939, 0.9537, 0.6194], ["Al", 0.4274, 0.4672, 0.6059], ["Ba", 0.1031, 0.5403, 0.0478], ["Al", 0.3281, 0.7091, 0.0772], ["O", 0.4828, 0.824, 0.7239], ["O", 0.4685, 0.7403, 0.027], ["O", 0.4831, 0.3812, 0.695], ["O", 0.4894, 0.4442, 0.4758], ["Al", 0.5677, 0.6372, 0.0073], ["Ba", 0.6478, 0.2904, 0.5389], ["O", 0.9886, 0.3374, 0.3988], ["Ba", 0.0324, 0.0928, 0.2759], ["Ba", 0.6113, 0.9136, 0.9295], ["O", 0.9314, 0.2992, 0.2121]]}, "run_times": ["r²SCAN and HSE06 on the channel's crystal in our DFT code (8 atoms): 26 s on 16 vCPUs (Intel Xeon).", "melt and quench of the insulator on the channel with PET-MAD, 10 runs (214 atoms): 569 to 1,355 s each on 16 vCPUs (AMD EPYC, Intel Xeon).", "r²SCAN relaxation of the stack in our DFT code, 10 runs (214 atoms): 150 to 335 s each on 16 vCPUs (AMD EPYC, Intel Xeon).", "melt, quench and vibrations of the glass with PET-MAD, on its energy's gradient, 6 runs (99 atoms): 3,302 to 3,413 s each on 4 vCPUs (AMD EPYC).", "r²SCAN relaxation of the glass in our DFT code, 6 runs (99 atoms): 122 to 548 s each on 16 vCPUs (AMD EPYC).", "levels of the glass in our DFT code, once with HSE06 and twice with dielectric-dependent PBE0, 6 runs (99 atoms): 200 to 406 s each on 16 vCPUs (AMD EPYC)."]}